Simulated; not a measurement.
{"formula": "AcGeF7", "space_group": "P2_1/m", "property": "spin–orbit splittings at the band edges", "method": {"name": "r²SCAN with spin–orbit coupling", "program": "dft", "known_error": "In our tests on 11 semiconductors with no atom heavier than tellurium, r²SCAN's split-off energies were typically 5% under the measured ones (in Carrier and Wei, arXiv:cond-mat/0403409), while its gaps are usually too narrow, and its spin splittings have had only one test against measurement (Sakano et al., arXiv:1205.3005)."}, "notes": ["The bands, and so the gap, were made self-consistent with spin–orbit coupling, with no atom moved.", "The crystal has an inversion, which with time reversal keeps every level twofold, so no band's spins are split.", "Coordinates of k are in the reciprocal axes of the conventional cell.", "The remaining notes are on the crystal's structure and ground state.", "The gap of a halide in r²SCAN is typically 25 to 35% too narrow, by our tests."], "structure": {"cell": {"a": 6.552, "b": 5.141, "c": 8.306, "beta": 101.94}, "sites": [["Ac", "2e", 0.1679, 0.25, 0.1834], ["Ge", "2e", 0.3026, 0.25, 0.7155], ["F", "2e", 0.2628, 0.25, 0.495], ["F", "2e", 0.3421, 0.25, 0.9379], ["F", "2e", 0.8911, 0.25, 0.9313], ["F", "4f", 0.1054, 0.0058, 0.7062], ["F", "4f", 0.4983, 0.5082, 0.2734]], "relaxed_in": "r²SCAN", "starting_structure": "a guess, made by putting other elements into another crystal's structure, and relaxing or resizing it with learned potentials"}, "values": {"r²SCAN_gap_without_the_coupling_eV": 7.37, "r²SCAN_gap_with_the_coupling_eV": 7.37, "valence_top_at": "near k = (0.44, 0, −0.16)", "conduction_bottom_at": "Γ", "valence_spin_splitting_meV": 0, "valence_spin_splitting_coefficient_α_eV_Å": 0, "conduction_spin_splitting_meV": 0, "conduction_spin_splitting_coefficient_α_eV_Å": 0}, "ground_state": {"method": "r²SCAN", "program": "dft", "energy_above_hull_meV_per_atom": 0, "magnetic_order": "none"}, "notes_on_the_results": {"notes": ["Without the coupling, neither edge is a threefold level that lies clear of the other bands, so no split-off energy is given.", "The remaining notes are on the crystal's structure and ground state.", "The crystal's relaxation began in space group P2_1 with 18 atoms in the primitive cell, and ended within 0.03 Å of the higher symmetry of space group P2_1/m."]}, "run_times": {"this_property": ["r²SCAN+SOC single point with band energies (18 atoms, 36 k-points, with a search for the band edges over many further k-points): 11 min on 16 vCPUs (Intel Xeon)."]}}